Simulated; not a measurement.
{"formula": "RbAcTiO4", "space_group": "P2_1/m", "property": "band gap", "method": {"name": "HSE06, without phonons or spin–orbit coupling, but for the values that name the coupling", "program": "dft"}, "notes": ["HSE06's band edges were sought on its k-mesh, at points where the ground state's bands lie at or near their edges, and where its own levels pointed to a narrower gap. So a place that symmetry doesn't fix is usually taken from those bands, and is only rough.", "The change that spin–orbit coupling makes to the gap is from HSE06 made self-consistent with it.", "Coordinates of k are in the reciprocal axes of the conventional cell."], "values": {"band_gap_eV": 5.08, "gap_type": "indirect", "valence_top_at": "near k = (0, 0.25, 0)", "conduction_bottom_at": "Γ", "least_direct_gap_eV": 5.13, "least_direct_gap_at": "Γ", "band_gap_with_spin_orbit_eV": 5.05, "least_direct_gap_with_spin_orbit_eV": 5.13}, "structure": {"cell": {"a": 6.469, "b": 6.037, "c": 8.065, "beta": 94.75}, "sites": [["Rb", "2e", 0.1247, 0.25, 0.3773], ["Ac", "2e", 0.2959, 0.25, 0.9303], ["Ti", "2e", 0.7915, 0.25, 0.8477], ["O", "2e", 0.9328, 0.25, 0.0477], ["O", "2e", 0.9972, 0.25, 0.7068], ["O", "4f", 0.3899, 0.5169, 0.1587]], "relaxed_in": "r²SCAN", "starting_structure": "a calculated one from the Alexandria database"}, "ground_state": {"method": "r²SCAN", "program": "dft", "energy_above_hull_meV_per_atom": 96, "band_gap_eV": 4.26, "band_gap_with_spin_orbit_eV": 4.24, "magnetic_order": "none"}, "notes_on_the_results": {"notes": ["At their nearest, the two edges' k-points lie 0.26 Å⁻¹ apart."], "on_the_method": {"known_error": "In our tests on 35 oxides of early transition metals to which it gave over 4 eV, HSE06's gap was always wider than the measured one, mostly an edge of absorption, by 1.0 eV on average."}}, "run_times": {"this_property": ["HSE06 single point with band energies, 2 runs (14 atoms): 15 s (12 k-points, bands at 1 k-point) and 19 s (3×3×3 k-mesh, bands at 8 k-points) on 16 vCPUs (Intel Xeon).", "HSE06+SOC single point with band energies (14 atoms, 12 k-points, bands at 1 k-point): 5.2 min on 32 vCPUs (Intel Xeon).", "Together these used 2.9 vCPU-hours."]}}